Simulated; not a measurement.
{"formula": "NaBr·H2O", "space_group": "Pmma", "property": "band gap", "method": {"name": "HSE06, without phonons or spin–orbit coupling, but for the values that name the coupling", "program": "dft", "known_error": "In our tests on crystals other than halides to which it gave 4 to 6 eV, HSE06 missed 14 measured band gaps by 0.4 eV on average, nearly always too narrow, and 28 edges of absorption by as much, either way."}, "notes": ["Coordinates of k are in the reciprocal axes of the conventional cell."], "values": {"band_gap_eV": 5.58, "gap_type": "indirect", "valence_top_at": "zone-boundary point k = (0, 0.5, 0)", "conduction_bottom_at": "Γ", "least_direct_gap_eV": 5.66, "least_direct_gap_at": "Γ", "band_gap_with_spin_orbit_eV": 5.53}, "structure": {"cell": {"a": 6.748, "b": 4.202, "c": 5.442}, "sites": [["Na", "2a", 0, 0, 0], ["O", "2e", 0.25, 0, 0.2983], ["H", "4k", 0.25, 0.1807, 0.4108], ["Br", "2f", 0.25, 0.5, 0.7689]], "relaxed_in": "r²SCAN+rVV10", "starting_structure": "a calculated one, made by putting other elements into a structure from the Materials Project or the Crystallography Open Database and relaxing it with the learned potential PET-OMat"}, "ground_state": {"method": "r²SCAN+rVV10", "program": "dft", "energy_above_hull_meV_per_atom": 6, "band_gap_eV": 4.88, "magnetic_order": "none"}, "notes_on_the_results": {"notes": ["The gap with spin–orbit coupling is HSE06's, less the 0.05 eV that the coupling takes from the gap in r²SCAN on this structure."]}, "run_times": {"this_property": ["HSE06 single point with band energies (10 atoms, 54 k-points, bands at 7 k-points): 7 s on 16 vCPUs (AMD EPYC).", "r²SCAN single point, 2 runs (10 atoms): 11 s (72 k-points) and 11 s (240 k-points) on 4 vCPUs (Intel Xeon).", "r²SCAN single point with band energies, 2 runs (10 atoms, 72 k-points): 10 s (bands at 89 k-points) and 11 s (bands at 8 k-points) on 4 vCPUs (Intel Xeon).", "r²SCAN+SOC single point with band energies (10 atoms, 72 k-points, with a search for the band edges over many further k-points): 5 s on 16 vCPUs (AMD EPYC).", "Together these used 6.1 vCPU-minutes.", "Of these, the runs added for a study of the band edges with spin–orbit coupling (methods run: r²SCAN, r²SCAN+SOC) used 4.2 vCPU-minutes.", "A calculation may also rest on runs that weren't added for it."]}}